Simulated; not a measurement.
{"formula": "Ce3Pb3Sn4", "space_group": "Cmmm", "property": "orbital make-up of the electronic states", "method": {"name": "r²SCAN, with Löwdin's projections of the states", "program": "our DFT code", "known_error": "In our tests on 61 crystals, our DFT code and VASP agreed within 0.05 eV on a centre and 1 point on a share nine times in ten, but another choice of orbitals often changes a share by 10 to 60% of itself, and typically moves a centre by 0.1 eV, or by 0.3 for an early metal's d and 0.7 for a metal's p."}, "notes": ["Our DFT code projects the states on free atoms' orbitals, made orthogonal by Löwdin's method, and our own script averages over energy, so counts and shares are approximate.", "A shell's centre is the mean energy of the middle 80% of its filled states, over all its element's atoms, and its marks are the means around their 10% and 90% points. Its count includes its share of the bonds, so a formally empty shell has one too.", "Energies are from the Fermi level, and states are counted down to −12 eV, or −17 for Ce 5d, Pb 6s, Pb 6p, Sn 5s and Sn 5p. A shell may have gaps between its marks, so its centre is a mean and needn't be a level. Weight in a distant band can pull a mark far out, and the centre too.", "Densities of states are of both spins, and are converged to about 5%, except beside narrow peaks and in dips. Those at the Fermi level are averaged over about 0.1 eV, so beside a steep edge they take in its tail.", "The rest of the states lies in shells that aren't named, such as most elements' outer s, or in no orbital, as between the atoms. Most metals' empty p shells aren't projected on, so their neighbours' counts and shares take in part of that weight.", "The d shell of Ce is wide enough to take in part of the neighbours' states, so its weight in the filled states and at the Fermi level can be too high.", "These states are calculated without spin–orbit coupling, which would split Ce 4f, Pb 6p and Sn 5p.", "The remaining notes are on the crystal's structure and ground state.", "r²SCAN leaves the 4f electron of trivalent Ce at the Fermi level, which can make an insulator a metal. A partly filled 4f shell has several states in r²SCAN, and a calculation can end in one that is up to 0.1 eV per atom above the lowest.", "r²SCAN can give a metal moments that are too large, or that the real one lacks, and can choose the wrong order."], "caution": "The crystal's structure or ground state is in some doubt; see the notes after the results.", "values": {"filled_shells": {"Ce 5d": {"electrons_per_atom": 2.3, "centre_eV": -2.27, "lower_mark_eV": -7.4, "upper_mark_eV": -0.4}, "Ce 4f": {"electrons_per_atom": 1.2, "centre_eV": -0.39, "lower_mark_eV": -1.2, "upper_mark_eV": -0.1}, "Pb 6s": {"electrons_per_atom": 1.6, "centre_eV": -8.48, "lower_mark_eV": -10.2, "upper_mark_eV": -4.1}, "Pb 6p": {"electrons_per_atom": 2.3, "centre_eV": -2.48, "lower_mark_eV": -6.9, "upper_mark_eV": -0.5}, "Sn 5s": {"electrons_per_atom": 1.5, "centre_eV": -6.95, "lower_mark_eV": -9.0, "upper_mark_eV": -3.5}, "Sn 5p": {"electrons_per_atom": 2.5, "centre_eV": -2.12, "lower_mark_eV": -5.8, "upper_mark_eV": -0.6}}, "states_at_the_fermi_level_per_eV_per_atom": 0.56, "mean_states_per_eV_per_atom_in_ranges_from_the_fermi_level": {"−1.5 to 0 eV": 0.82, "−0.3 to 0 eV": 0.97, "0 to 0.3 eV": 0.5, "0 to 1.5 eV": 1.77}, "shares_at_the_fermi_level_percent": {"Ce 4f": 33, "Sn 5p": 22, "Ce 5d": 20, "Pb 6p": 18, "Sn 5s": 3, "Pb 6s": 2, "the rest": 2}, "states_at_the_fermi_level_per_eV_per_atom_of_its_element": {"Ce 5d": 0.36, "Ce 4f": 0.61, "Pb 6s": 0.045, "Pb 6p": 0.34, "Sn 5s": 0.036, "Sn 5p": 0.3}}, "structure": {"cell": {"a": 4.553, "b": 26.406, "c": 4.78}, "sites": [["Ce", "2a", 0, 0, 0], ["Ce", "4i", 0, 0.1864, 0], ["Pb", "2c", 0.5, 0, 0.5], ["Pb", "4j", 0, 0.0974, 0.5], ["Sn", "4i", 0, 0.4056, 0], ["Sn", "4j", 0, 0.2875, 0.5]], "relaxed_in": "r²SCAN", "starting_structure": "a calculated one from the Open Quantum Materials Database"}, "ground_state": {"method": "r²SCAN", "program": "our DFT code", "energy_above_hull_meV_per_atom": 5, "magnetic_order": "ferrimagnetic", "kind_of_order_is_decided_in_this_method": false}, "notes_on_the_results": {"notes": ["Within 1.5 eV of the Fermi level the density of states, per eV and atom and averaged over about 0.1 eV, is highest (6.03) at the upper end of that range. Within 1.5 eV of the Fermi level it is lowest (0.47) at +0.15 eV.", "The remaining notes are on the crystal's structure and ground state.", "The magnetic order is undecided, since the lowest states are too close to rank with confidence."]}, "run_times": {"this_property": ["Our DFT code, r²SCAN single point with density of states (10 atoms, 8×8×8 k-mesh, 3,150-point k-mesh for the density of states, spin-polarised): 9.8 min on 16 vCPUs (Intel Xeon)."]}}